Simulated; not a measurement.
{"formula": "TiCoPdCu", "space_group": "P4mm", "property": "relaxed structure and formation energy", "method": {"name": "r²SCAN", "program": "dft", "known_error": "On magnetic metals in our tests, it missed measured formation enthalpies by 0.08 eV per atom and volumes by 2% on average. Its competing phases and elements may have used any of our builds. Put on one zero, their energies agreed within 0.13 meV per atom in nine of ten, but about one magnetic run in fifty ended in another state."}, "notes": ["A learned potential took the relaxation's first steps, and DFT finished it. No distortion of lower symmetry was looked for, except any that an order of spins or orbitals brings, so the crystal may be unstable against one.", "The hull is built from a list of measured and predicted phases of these elements, in the same method. Most of those were relaxed by a learned potential and then loosely by DFT, which in a few left the potential's cell as it was.", "In our tests the cohesive energies of 22 transition metals missed by 0.4 eV per atom on average, and a compound carries its elements' errors in proportion.", "The states at the Fermi level are averaged over about 0.1 eV.", "Our list of phases has no other structure of this formula, so none was compared.", "r²SCAN puts the magnetic metals Cr, Fe and Co too low in energy beside many of their compounds, so one that has been made can seem unstable, most of all where that element is among its competing phases. In our tests, the formation energies of CoSb, Co₂P, Zr₂Co, HfCo₂, FeGe, FeSi and Cr₃Si lay about 0.1 to 0.2 eV per atom above measured ones, but those of Pt's alloys with Cr or Fe (CrPt₃, FePt, FePt₃ and Fe₃Pt) lay about as far below.", "r²SCAN can give a metal moments that are too large, or that the real one lacks, and can choose the wrong order."], "structure": {"cell": {"a": 3.09, "c": 5.547}, "sites": [["Ti", "1a", 0, 0, 0], ["Co", "1b", 0.5, 0.5, 0.2389], ["Pd", "1b", 0.5, 0.5, 0.7257], ["Cu", "1a", 0, 0, 0.4656]], "relaxed_in": "r²SCAN", "before_relaxation": {"source": "a calculated one from the Alexandria database", "space_group": "P4mm", "cell": {"a": 3.087, "c": 5.624}, "sites": [["Ti", "1a", 0, 0, 0], ["Co", "1b", 0.5, 0.5, 0.2208], ["Pd", "1b", 0.5, 0.5, 0.7189], ["Cu", "1a", 0, 0, 0.4576]]}}, "values": {"formation_energy_eV_per_atom": -0.307, "energy_above_hull_meV_per_atom": 61, "cohesive_energy_eV_per_atom": 4.66, "band_gap_eV": 0.0, "states_at_fermi_level_per_eV_per_atom": 0.26, "unenhanced_sommerfeld_coefficient_mJ_per_K2_per_mol_of_atoms": 0.62, "density_g_per_cm3": 8.68, "volume_Å3_per_atom": 13.24, "magnetic_order": "antiferromagnetic", "kind_of_order_is_decided_in_this_method": true, "net_moment_μB_per_formula_unit": 0.0, "dimensions_of_bonding": 3, "is_polar": true, "nearest_neighbours_Å": {"Co–Cu": 2.52, "Ti–Co": 2.56, "Pd–Cu": 2.62}, "neighbours": {"Ti": "4 Co at 2.56 Å, 2 Cu at 2.58 and 2.96 Å, 4 Pd at 2.66 Å and 4 Ti at 3.09 Å", "Co": "4 Cu at 2.52 Å, 4 Ti at 2.56 Å and 2 Pd at 2.70 and 2.85 Å", "Pd": "4 Cu at 2.62 Å, 4 Ti at 2.66 Å, 2 Co at 2.70 and 2.85 Å and 4 Pd at 3.09 Å", "Cu": "4 Co at 2.52 Å, 2 Ti at 2.58 and 2.96 Å and 4 Pd at 2.62 Å"}, "shortest_distances_of_other_pairs_Å": {"Co–Co": 3.09, "Cu–Cu": 3.09}, "lowest_mixture_of_other_formulas": [{"formula": "TiPd2Cu", "space_group": "I4/mmm", "share_of_atoms": 0.5, "formation_energy_eV_per_atom": -0.532, "structure_is_from": "Alexandria"}, {"formula": "TiCo", "space_group": "Pm-3m", "share_of_atoms": 0.25, "formation_energy_eV_per_atom": -0.408, "structure_is_from": "the Materials Project"}, {"formula": "Co", "share_of_atoms": 0.125}, {"formula": "Cu", "share_of_atoms": 0.125}], "energy_above_that_mixture_meV_per_atom": 61}, "notes_on_the_results": {"notes": ["The formation energy is relative to ω-Ti (lower in r²SCAN than its usual form), ferromagnetic fcc Co (lower in r²SCAN than its usual form), fcc Pd (ferromagnetic in r²SCAN, unlike the real metal; the moments lower that metal by about 10 meV per Pd atom) and fcc Cu.", "It has no gap, as the valence and conduction bands overlap, by at least 0.59 eV."]}, "run_times": {"relaxation_and_ground_state": ["The learned potential PET-OMat, first guess at the structure, which DFT may not use (4 atoms): 10 s on 4 vCPUs (AMD EPYC).", "r²SCAN single point, 2 runs (4 atoms, spin-polarised): 8 s (192 k-points) and 43 s (576 k-points, light settings) on 4 vCPUs.", "r²SCAN relaxation (4 atoms, 720 k-points, spin-polarised, 7 steps): 38 s on 4 vCPUs (Intel Xeon).", "r²SCAN relaxation, 4 runs (spin-polarised): from 15 s (8 atoms, 360 k-points, 6 steps) to 56 s (16 atoms, 968 k-points, 4 steps) on 16 vCPUs (AMD EPYC), summing to 2.1 min.", "r²SCAN single point, 10 runs: from 10 s (4 atoms, 576 k-points, light settings) to 58 s (16 atoms, 144 k-points, spin-polarised, light settings) on 4 vCPUs, summing to 4.0 min.", "r²SCAN single point, 4 runs (spin-polarised): from 17 s (16 atoms, 180 k-points, light settings) to 67 s (16 atoms, 968 k-points) on 16 vCPUs (AMD EPYC), summing to 2.0 min.", "r²SCAN single point with band energies, 4 runs (8 atoms, 1,936 k-points, spin-polarised): from 19 s (bands at 38 k-points) to 56 s (bands at 644 k-points) on 16 vCPUs (AMD EPYC), summing to 2.1 min.", "Together these used 2.0 vCPU-hours."]}}